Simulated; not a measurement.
{"formula": "Ti2SnO6", "space_group": "P-31m", "property": "spin–orbit splittings at the band edges", "method": {"name": "r²SCAN with spin–orbit coupling", "program": "dft", "known_error": "In our tests on 11 semiconductors with no atom heavier than tellurium, r²SCAN's split-off energies were typically 5% under the measured ones (in Carrier and Wei, arXiv:cond-mat/0403409), while its gaps are usually too narrow, and its spin splittings have had only one test against measurement (Sakano et al., arXiv:1205.3005)."}, "notes": ["The bands, and so the gap, were made self-consistent with spin–orbit coupling, with no atom moved.", "The crystal has an inversion, which with time reversal keeps every level twofold, so no band's spins are split.", "Coordinates of k are in the reciprocal axes of the conventional cell.", "The remaining notes are on the crystal's structure and ground state.", "The gap in r²SCAN is typically 20 to 30% too narrow, by our tests."], "structure": {"cell": {"a": 5.012, "c": 4.449}, "sites": [["Ti", "2c", "1/3", "2/3", 0], ["Sn", "1b", 0, 0, 0.5], ["O", "6k", 0.3435, 0, 0.2356]], "relaxed_in": "r²SCAN", "starting_structure": "a calculated one from the Alexandria database"}, "values": {"r²SCAN_gap_without_the_coupling_eV": 2.4, "r²SCAN_gap_with_the_coupling_eV": 2.4, "valence_top_at": "Γ", "conduction_bottom_at": "near k = (0.33, 0.33, 0.29)", "valence_spin_splitting_meV": 0, "valence_spin_splitting_coefficient_α_eV_Å": 0, "conduction_spin_splitting_meV": 0, "conduction_spin_splitting_coefficient_α_eV_Å": 0}, "ground_state": {"method": "r²SCAN", "program": "dft", "energy_above_hull_meV_per_atom": 45, "magnetic_order": "none"}, "notes_on_the_results": {"notes": ["Without the coupling, neither edge is a threefold level that lies clear of the other bands, so no split-off energy is given."]}, "run_times": {"this_property": ["r²SCAN+SOC single point with band energies (9 atoms, 5×5×5 k-mesh, with a search for the band edges over many further k-points): 10 s on 16 vCPUs (AMD EPYC)."]}}